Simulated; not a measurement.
{"formula": "NaGa2UI8", "space_group": "P2/m", "property": "orbital make-up of the electronic states", "method": {"name": "r²SCAN+U (U = 1 eV on uranium), with Löwdin's projections of the states", "program": "dft", "known_error": "We haven't tested it with a U on an f shell, and without a U another choice of orbitals often changes a share by 10 to 60% of itself, and typically moves a centre by 0.1 eV, or by 0.3 for an early metal's d and 0.7 for a metal's p."}, "notes": ["The DFT code projects the states on free atoms' orbitals, made orthogonal by Löwdin's method, and our own script averages over energy, so counts and shares are approximate.", "A shell's centre is the mean energy of the middle 80% of its filled states, over all its element's atoms, and its marks are the means around their 10% and 90% points. Its count includes its share of the bonds, so a formally empty shell has one too.", "Energies are from the Fermi level, and states are counted down to −12 eV, or −17 for Ga 4s, Ga 4p, U 6d and I 5p. A shell may have gaps between its marks, so its centre is a mean and needn't be a level. Weight in a distant band can pull a mark far out, and the centre too.", "The U lowers the filled states of the shell that it acts on and raises the empty ones, so these figures depend on its size.", "In reality the 5f states of U are much changed by spin–orbit coupling and by correlation, which are left out, so their figures are only a rough guide.", "Densities of states are of both spins, and are converged to about 5%, except beside narrow peaks and in dips. Those at the Fermi level are averaged over about 0.1 eV, so beside a steep edge they take in its tail.", "The rest of the states lies in shells that aren't named, such as most elements' outer s, or in no orbital, as between the atoms. Most metals' empty p shells aren't projected on, so their neighbours' counts and shares take in part of that weight.", "The d shell of U is wide enough to take in part of the neighbours' states, so its weight in the filled states and at the Fermi level can be too high.", "These states are calculated without spin–orbit coupling, which would split I 5p.", "The remaining notes are on the crystal's structure and ground state.", "The ground state's moments on uranium are the spins alone, without the orbital moments that spin–orbit coupling brings. The real moments on uranium, and their order, may be quite different, or they may vanish.", "r²SCAN+U can choose the wrong magnetic order, or give one to a crystal that really has none."], "caution": "The crystal's structure or ground state is in some doubt; see the notes after the results.", "values": {"filled_shells": {"Ga 4s": {"electrons_per_atom": 1.7, "centre_eV": -4.13, "lower_mark_eV": -6.8, "upper_mark_eV": -0.2}, "Ga 4p": {"electrons_per_atom": 1.3, "centre_eV": null, "lower_mark_eV": null, "upper_mark_eV": -1.9}, "U 6d": {"electrons_per_atom": 2.3, "centre_eV": null, "lower_mark_eV": null, "upper_mark_eV": -1.7}, "U 5f": {"electrons_per_atom": 2.9, "centre_eV": -1.39, "lower_mark_eV": -2.3, "upper_mark_eV": -0.5}, "I 5p": {"electrons_per_atom": 5.2, "centre_eV": -2.27, "lower_mark_eV": -3.8, "upper_mark_eV": -1.2}}, "states_at_the_fermi_level_per_eV_per_atom": 0.5, "mean_states_per_eV_per_atom_in_ranges_from_the_fermi_level": {"−1.5 to 0 eV": 0.64, "−0.3 to 0 eV": 0.6, "0 to 0.3 eV": 0.4, "0 to 1.5 eV": 0.22}, "shares_at_the_fermi_level_percent": {"I 5p": 52, "Ga 4s": 31, "U 5f": 11, "U 6d": 2, "Ga 4p": 2, "the rest": 3}, "states_at_the_fermi_level_per_eV_per_atom_of_its_element": {"Ga 4s": 0.92, "Ga 4p": 0.062, "U 6d": 0.14, "U 5f": 0.64, "I 5p": 0.39}}, "structure": {"cell": {"a": 7.071, "b": 9, "c": 7.584, "beta": 90.11}, "sites": [["Na", "1a", 0, 0, 0], ["Ga", "2l", 0.5, 0.2362, 0.5], ["U", "1b", 0, 0.5, 0], ["I", "2m", 0.2743, 0, 0.347], ["I", "2n", 0.2407, 0.5, 0.3319], ["I", "4o", 0.2497, 0.2601, 0.8398]], "relaxed_in": "r²SCAN+U (U = 1 eV on uranium)", "starting_structure": "a calculated one from the Alexandria database"}, "ground_state": {"method": "r²SCAN+U", "program": "dft", "energy_above_hull_meV_per_atom": 176, "magnetic_order": "antiferromagnetic"}, "notes_on_the_results": {"notes": ["Part of Ga 4p lies far down, among the s bands, which pull its lower mark down to −12.5 eV, and can pull its centre too, which comes out at −4.67 eV, so neither is given as a value.", "Part of U 6d lies far down, among the s bands, which pull its lower mark down to −12.5 eV, and can pull its centre too, which comes out at −3.86 eV, so neither is given as a value.", "Within 1.5 eV of the Fermi level the density of states, per eV and atom and averaged over about 0.1 eV, is highest (2.07) at −1.35 eV. Unaveraged, it is under 0.002, as in a gap or a very light band, from about +0.58 to +0.98 eV.", "The remaining notes are on the crystal's structure and ground state.", "The electrons with a U may settle in several states, and this is the lowest that a search found in this cell.", "The crystal comes out as a metal with its U, which suits insulators: a U favours moments, and an order of charges or orbitals that would open a gap can be missed."]}, "run_times": {"this_property": ["r²SCAN+U single point with density of states (24 atoms, 45 k-points, 360-point k-mesh for the density of states, spin-polarised): 7.0 min on 16 vCPUs (Intel Xeon)."]}}